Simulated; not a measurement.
{"formula": "YZr2Zn", "space_group": "Immm", "property": "relaxed structure and formation energy", "method": {"name": "r²SCAN", "program": "dft", "known_error": "On alloys and other crystals with few anions or none in our tests, it missed measured formation enthalpies by 0.05 eV per atom and volumes by 1.5% on average. Its competing phases and elements may have used any of our builds. Put on one zero, their energies agreed within 0.13 meV per atom in nine of ten, but about one magnetic run in fifty ended in another state."}, "notes": ["A learned potential took the relaxation's first steps, and DFT finished it. No distortion of lower symmetry was looked for, except any that an order of spins or orbitals brings, so the crystal may be unstable against one.", "The hull is built from a list of measured and predicted phases of these elements, in the same method. Most of those were relaxed by a learned potential and then loosely by DFT, which in a few left the potential's cell as it was.", "In our tests the cohesive energies of 22 transition metals missed by 0.4 eV per atom on average, and a compound carries its elements' errors in proportion.", "The states at the Fermi level are averaged over about 0.1 eV.", "The formation energy is relative to hcp Y (ferromagnetic in r²SCAN, unlike the real metal; the moments lower that metal by about 40 meV per Y atom), ω-Zr (lower in r²SCAN than its usual form) and hcp Zn.", "Our list of phases has no other structure of this formula, so none was compared."], "values": {"formation_energy_eV_per_atom": -0.125, "energy_above_hull_meV_per_atom": 67, "cohesive_energy_eV_per_atom": 4.37, "band_gap_eV": 0.0, "states_at_fermi_level_per_eV_per_atom": 0.72, "unenhanced_sommerfeld_coefficient_mJ_per_K2_per_mol_of_atoms": 1.69, "density_g_per_cm3": 6.07, "volume_Å3_per_atom": 23.02, "magnetic_order": "none", "dimensions_of_bonding": 3, "is_polar": false, "nearest_neighbours_Å": {"Zr–Zn": 2.87, "Y–Zn": 3.03}, "neighbours": {"Y": "4 Zn at 3.03 Å, 2 Y at 3.39 Å and 8 Zr (4 at 3.41 and 4 at 3.53 Å)", "Zr": "2 Zn at 2.87 Å, 6 Zr (4 at 3.13 and 2 at 3.39 Å) and 4 Y (2 at 3.41 and 2 at 3.53 Å)", "Zn": "4 Zr at 2.87 Å and 4 Y at 3.03 Å"}, "shortest_distances_of_other_pairs_Å": {"Zn–Zn": 3.39}, "lowest_mixture_of_other_formulas": [{"formula": "YZn", "space_group": "Pm-3m", "share_of_atoms": 0.5, "formation_energy_eV_per_atom": -0.385, "structure_is_from": "the Materials Project"}, {"formula": "Zr", "share_of_atoms": 0.5}], "energy_above_that_mixture_meV_per_atom": 67}, "structure": {"cell": {"a": 3.392, "b": 5.021, "c": 10.812}, "sites": [["Y", "2a", 0, 0, 0], ["Zr", "4j", 0.5, 0, 0.2861], ["Zn", "2c", 0.5, 0.5, 0]], "relaxed_in": "r²SCAN", "before_relaxation": {"source": "a calculated one from the Alexandria database", "space_group": "Immm", "cell": {"a": 3.368, "b": 5.045, "c": 10.877}, "sites": [["Y", "2a", 0, 0, 0], ["Zr", "4j", 0.5, 0, 0.2829], ["Zn", "2c", 0.5, 0.5, 0]]}}, "notes_on_the_results": {"notes": ["No lower state came from starting with parallel or opposed spins."]}, "run_times": {"relaxation_and_ground_state": ["The learned potential PET-MAD, first guess at the structure, which DFT may not use (4 atoms): 9 s on 4 vCPUs (AMD EPYC).", "r²SCAN single point, 9 runs: from 7 s (4 atoms, 432 k-points, light settings) to 19 s (8 atoms, 216 k-points, spin-polarised, light settings) on 4 vCPUs (AMD EPYC), summing to 1.8 min.", "r²SCAN single point, 2 runs (8 atoms, spin-polarised, light settings): 12 s (240 k-points) and 13 s (216 k-points) on 16 vCPUs (AMD EPYC).", "r²SCAN relaxation (4 atoms, 432 k-points, 6 steps): 8 s on 4 vCPUs (AMD EPYC).", "r²SCAN relaxation (4 atoms, 2,560 k-points, 5 steps): 16 s on 16 vCPUs (AMD EPYC).", "r²SCAN single point with band energies (4 atoms, 480 k-points, bands at 408 k-points): 15 s on 4 vCPUs (AMD EPYC).", "Together these used 20 vCPU-minutes."]}}